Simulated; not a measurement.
{"formula": "NiPt5Bi", "space_group": "P4/mmm", "property": "Bader charges", "method": {"name": "r²SCAN, with Bader's analysis of the density", "program": "our DFT code", "known_error": "In our tests on over 100 crystals, our DFT code's and VASP's mean charges of an element differed by 0.01 e in the median, and by about 0.3 e at most, in perchlorates, where our DFT code's match a calculation with all the electrons."}, "notes": ["Sites are numbered by element in the order of the structure's list, and are given only where an element's atoms differ by 0.05 e or more.", "A Bader charge is not an oxidation state: in a salt it's usually smaller, and in an alloy it also counts how the atoms share the space.", "Our own script averages the atoms' charges, and gives any maximum of the density on a bond between two like atoms of a non-metal or metalloid to those atoms.", "Electrons between the atoms, as in an electride, count as an atom's unless the density has a maximum there.", "The values leave out spin–orbit coupling.", "The remaining notes are on the crystal's structure and ground state.", "r²SCAN can give a metal moments that are too large, or that the real one lacks, and can choose the wrong order."], "caution": "The crystal's structure or ground state is in some doubt; see the notes after the results.", "structure": {"cell": {"a": 3.887, "c": 7.982}, "sites": [["Ni", "1a", 0, 0, 0], ["Pt", "1c", 0.5, 0.5, 0], ["Pt", "4i", 0, 0.5, 0.2398], ["Bi", "1d", 0.5, 0.5, 0.5]], "relaxed_in": "r²SCAN", "starting_structure": "a calculated one from the Alexandria database"}, "values": {"mean_charges_e": {"Ni": 0.65, "Pt": -0.29, "Bi": 0.81}, "charges_of_unlike_sites_e": {"Pt1": -0.17, "Pt2": -0.32}, "mean_basin_volumes_Å3": {"Ni": 9.8, "Pt": 17.9, "Bi": 21.0}}, "ground_state": {"method": "r²SCAN", "program": "our DFT code", "energy_above_hull_meV_per_atom": 71, "magnetic_order": "antiferromagnetic"}, "notes_on_the_results": {"notes": ["The remaining notes are on the crystal's structure and ground state.", "In its magnetic order, a distortion strains the crystal by up to 0.5% and shifts atoms by up to 0.02 Å, which is averaged out in the structure that is given.", "The search for the ground state has two passes, and its times and messages cover both. That descent is used where it ends clearly lower. The competing phases had no such descent, so a magnetic one may have a lower state too, which would raise the crystal against it.", "The filling of the orbitals can lower the symmetry, and so split sites and k-points that would be equivalent. The space group, polarity and names of k-points here are those of the structure with any slight distortion averaged out. To within 0.01 Å, the relaxed atoms themselves have the space group C2/m."]}, "run_times": {"this_property": ["Our DFT code, r²SCAN single point with Bader charges (14 atoms, 432 k-points, spin-polarised): 7.7 min on 4 vCPUs (Intel Xeon)."]}}